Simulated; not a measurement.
{"series": "Responses to fields and strains: Al0.67Sc0.33N with 8 Ga on cation sites, in a cell of 48 formula units, as a film", "what_changes": "the strain", "about": "These values are gathered from the members' own records, and the series may have further members that aren't given here. A pair of members is compared in the methods that have both. The methods disagree on it if two put it in opposite orders, each by more than any stated margin, and it's otherwise too close to tell if one is within that margin. Signs are counted likewise. A percentage is null where the mean size is within the margin. Agreement between methods doesn't show that they're right.", "quantities": [{"quantity": "the wurtzite phase's static permittivity along c", "methods_and_checks": ["DFT, for one domain at 0 K, from structures that the learned potential PET-MAD proposed. Each functional has its own relaxations. Against measurements, the static permittivity of stress-free cells in r²SCAN+rVV10 had errors of −35 to +15% (9 values) in AlN and its alloys."], "members": [{"member": "-3%", "r²SCAN+rVV10": 11.27, "r²SCAN": 11.32, "PBEsol": 11.94, "LDA": 11.71}, {"member": "-2%", "r²SCAN+rVV10": 11.73, "r²SCAN": 11.77, "PBEsol": 12.44, "LDA": 12.21}, {"member": "-1%", "r²SCAN+rVV10": 12.32, "r²SCAN": 12.33, "PBEsol": 13.08, "LDA": 12.87}, {"member": "0%", "r²SCAN+rVV10": 13.05, "r²SCAN": 13.03, "PBEsol": 13.91, "LDA": 13.72}, {"member": "1%", "r²SCAN+rVV10": 13.94, "r²SCAN": 13.89, "PBEsol": 14.95, "LDA": 14.8}, {"member": "2%", "r²SCAN+rVV10": 15.0, "r²SCAN": 14.9, "PBEsol": 16.26, "LDA": 16.13}, {"member": "3%", "r²SCAN+rVV10": 16.22, "r²SCAN": 16.07, "PBEsol": 17.86, "LDA": 17.74}], "agreement": {"margin": 0.05, "all methods": {"on_each_member's_sign": {"agree": 7, "disagree": 0}, "on_each_pair's_order": {"agree": 21, "disagree": 0}}, "r²SCAN against r²SCAN+rVV10": {"on_each_member's_sign": {"agree": 7, "disagree": 0}, "on_each_pair's_order": {"agree": 21, "disagree": 0}, "mean_difference": -0.0314, "mean_absolute_difference_as_percent_of_the_mean_size": 0.4, "mean_absolute_difference_in_changes_between_members_as_percent_of_their_mean_size": 4.1}, "PBEsol against r²SCAN+rVV10": {"on_each_member's_sign": {"agree": 7, "disagree": 0}, "on_each_pair's_order": {"agree": 21, "disagree": 0}, "mean_difference": 0.987, "mean_absolute_difference_as_percent_of_the_mean_size": 7.4, "mean_absolute_difference_in_changes_between_members_as_percent_of_their_mean_size": 18.5}, "LDA against r²SCAN+rVV10": {"on_each_member's_sign": {"agree": 7, "disagree": 0}, "on_each_pair's_order": {"agree": 21, "disagree": 0}, "mean_difference": 0.807, "mean_absolute_difference_as_percent_of_the_mean_size": 6.0, "mean_absolute_difference_in_changes_between_members_as_percent_of_their_mean_size": 21.1}}}, {"quantity": "the wurtzite phase's e33, in C/m²", "methods_and_checks": ["DFT, for one domain at 0 K, from structures that the learned potential PET-MAD proposed. Each functional has its own relaxations. Against measurements, the constants e of stress-free cells in r²SCAN+rVV10 had errors of −13 to +24% (14 values) in AlN and its alloys."], "members": [{"member": "-3%", "r²SCAN+rVV10": 1.31, "r²SCAN": 1.23, "PBEsol": 1.33, "LDA": 1.44}, {"member": "-2%", "r²SCAN+rVV10": 1.63, "r²SCAN": 1.54, "PBEsol": 1.66, "LDA": 1.79}, {"member": "-1%", "r²SCAN+rVV10": 1.97, "r²SCAN": 1.88, "PBEsol": 2.03, "LDA": 2.18}, {"member": "0%", "r²SCAN+rVV10": 2.34, "r²SCAN": 2.23, "PBEsol": 2.43, "LDA": 2.6}, {"member": "1%", "r²SCAN+rVV10": 2.71, "r²SCAN": 2.59, "PBEsol": 2.84, "LDA": 3.02}, {"member": "2%", "r²SCAN+rVV10": 3.07, "r²SCAN": 2.95, "PBEsol": 3.27, "LDA": 3.44}, {"member": "3%", "r²SCAN+rVV10": 3.41, "r²SCAN": 3.29, "PBEsol": 3.69, "LDA": 3.86}], "agreement": {"margin": 0.015, "all methods": {"on_each_member's_sign": {"agree": 7, "disagree": 0}, "on_each_pair's_order": {"agree": 21, "disagree": 0}}, "r²SCAN against r²SCAN+rVV10": {"on_each_member's_sign": {"agree": 7, "disagree": 0}, "on_each_pair's_order": {"agree": 21, "disagree": 0}, "mean_difference": -0.104, "mean_absolute_difference_as_percent_of_the_mean_size": 4.4, "mean_absolute_difference_in_changes_between_members_as_percent_of_their_mean_size": 2.1}, "PBEsol against r²SCAN+rVV10": {"on_each_member's_sign": {"agree": 7, "disagree": 0}, "on_each_pair's_order": {"agree": 21, "disagree": 0}, "mean_difference": 0.116, "mean_absolute_difference_as_percent_of_the_mean_size": 4.9, "mean_absolute_difference_in_changes_between_members_as_percent_of_their_mean_size": 12.0}, "LDA against r²SCAN+rVV10": {"on_each_member's_sign": {"agree": 7, "disagree": 0}, "on_each_pair's_order": {"agree": 21, "disagree": 0}, "mean_difference": 0.27, "mean_absolute_difference_as_percent_of_the_mean_size": 11.5, "mean_absolute_difference_in_changes_between_members_as_percent_of_their_mean_size": 14.9}}}, {"quantity": "the wurtzite phase's d33 with its plane clamped, in pm/V", "methods_and_checks": ["DFT, for one domain at 0 K, from structures that the learned potential PET-MAD proposed. Each functional has its own relaxations. Against measurements, the constants d of stress-free cells in r²SCAN+rVV10 had errors of −22 to +28% (9 values) in AlN and its alloys."], "members": [{"member": "-3%", "r²SCAN+rVV10": 4.38, "r²SCAN": 4.1, "PBEsol": 4.75, "LDA": 4.99}, {"member": "-2%", "r²SCAN+rVV10": 6.02, "r²SCAN": 5.65, "PBEsol": 6.61, "LDA": 6.94}, {"member": "-1%", "r²SCAN+rVV10": 8.14, "r²SCAN": 7.64, "PBEsol": 9.08, "LDA": 9.55}, {"member": "0%", "r²SCAN+rVV10": 10.79, "r²SCAN": 10.14, "PBEsol": 12.33, "LDA": 12.97}, {"member": "1%", "r²SCAN+rVV10": 13.99, "r²SCAN": 13.19, "PBEsol": 16.45, "LDA": 17.18}, {"member": "2%", "r²SCAN+rVV10": 17.61, "r²SCAN": 16.7, "PBEsol": 21.38, "LDA": 21.93}, {"member": "3%", "r²SCAN+rVV10": 21.65, "r²SCAN": 20.64, "PBEsol": 27.23, "LDA": 27.51}], "agreement": {"margin": 0.05, "all methods": {"on_each_member's_sign": {"agree": 7, "disagree": 0}, "on_each_pair's_order": {"agree": 21, "disagree": 0}}, "r²SCAN against r²SCAN+rVV10": {"on_each_member's_sign": {"agree": 7, "disagree": 0}, "on_each_pair's_order": {"agree": 21, "disagree": 0}, "mean_difference": -0.646, "mean_absolute_difference_as_percent_of_the_mean_size": 5.5, "mean_absolute_difference_in_changes_between_members_as_percent_of_their_mean_size": 4.4}, "PBEsol against r²SCAN+rVV10": {"on_each_member's_sign": {"agree": 7, "disagree": 0}, "on_each_pair's_order": {"agree": 21, "disagree": 0}, "mean_difference": 2.18, "mean_absolute_difference_as_percent_of_the_mean_size": 18.5, "mean_absolute_difference_in_changes_between_members_as_percent_of_their_mean_size": 29.1}, "LDA against r²SCAN+rVV10": {"on_each_member's_sign": {"agree": 7, "disagree": 0}, "on_each_pair's_order": {"agree": 21, "disagree": 0}, "mean_difference": 2.64, "mean_absolute_difference_as_percent_of_the_mean_size": 22.4, "mean_absolute_difference_in_changes_between_members_as_percent_of_their_mean_size": 30.1}}}, {"quantity": "the wurtzite phase's thickness coupling kt², in %", "methods_and_checks": ["DFT, for one domain at 0 K, from structures that the learned potential PET-MAD proposed. Each functional has its own relaxations. Against measurements, the coupling of stress-free cells in r²SCAN+rVV10 had errors of −4 to +94% (7 values) in AlN and its alloys."], "members": [{"member": "-3%", "r²SCAN+rVV10": 5.4, "r²SCAN": 4.8, "PBEsol": 5.7, "LDA": 6.5}, {"member": "-2%", "r²SCAN+rVV10": 8.6, "r²SCAN": 7.7, "PBEsol": 9.1, "LDA": 10.3}, {"member": "-1%", "r²SCAN+rVV10": 12.8, "r²SCAN": 11.6, "PBEsol": 13.7, "LDA": 15.4}, {"member": "0%", "r²SCAN+rVV10": 17.9, "r²SCAN": 16.4, "PBEsol": 19.6, "LDA": 21.7}, {"member": "1%", "r²SCAN+rVV10": 23.5, "r²SCAN": 21.8, "PBEsol": 26.1, "LDA": 28.4}, {"member": "2%", "r²SCAN+rVV10": 28.9, "r²SCAN": 27.2, "PBEsol": 32.7, "LDA": 34.6}, {"member": "3%", "r²SCAN+rVV10": 33.9, "r²SCAN": 32.3, "PBEsol": 38.8, "LDA": 40.3}], "agreement": {"margin": 0.15, "all methods": {"on_each_member's_sign": {"agree": 7, "disagree": 0}, "on_each_pair's_order": {"agree": 21, "disagree": 0}}, "r²SCAN against r²SCAN+rVV10": {"on_each_member's_sign": {"agree": 7, "disagree": 0}, "on_each_pair's_order": {"agree": 21, "disagree": 0}, "mean_difference": -1.31, "mean_absolute_difference_as_percent_of_the_mean_size": 7.0, "mean_absolute_difference_in_changes_between_members_as_percent_of_their_mean_size": 3.9}, "PBEsol against r²SCAN+rVV10": {"on_each_member's_sign": {"agree": 7, "disagree": 0}, "on_each_pair's_order": {"agree": 21, "disagree": 0}, "mean_difference": 2.1, "mean_absolute_difference_as_percent_of_the_mean_size": 11.2, "mean_absolute_difference_in_changes_between_members_as_percent_of_their_mean_size": 16.2}, "LDA against r²SCAN+rVV10": {"on_each_member's_sign": {"agree": 7, "disagree": 0}, "on_each_pair's_order": {"agree": 21, "disagree": 0}, "mean_difference": 3.74, "mean_absolute_difference_as_percent_of_the_mean_size": 20.0, "mean_absolute_difference_in_changes_between_members_as_percent_of_their_mean_size": 19.2}}}, {"quantity": "the wurtzite phase's C33, in GPa", "methods_and_checks": ["DFT, for one domain at 0 K, from structures that the learned potential PET-MAD proposed. Each functional has its own relaxations. Against measurements, the stiffness of stress-free cells in r²SCAN+rVV10 had errors of −16 to +14% (19 values) in AlN and its alloys."], "members": [{"member": "-3%", "r²SCAN+rVV10": 300.0, "r²SCAN": 301.0, "PBEsol": 280.0, "LDA": 289.0}, {"member": "-2%", "r²SCAN+rVV10": 271.0, "r²SCAN": 273.0, "PBEsol": 252.0, "LDA": 258.0}, {"member": "-1%", "r²SCAN+rVV10": 243.0, "r²SCAN": 246.0, "PBEsol": 224.0, "LDA": 228.0}, {"member": "0%", "r²SCAN+rVV10": 217.0, "r²SCAN": 220.0, "PBEsol": 197.0, "LDA": 200.0}, {"member": "1%", "r²SCAN+rVV10": 193.0, "r²SCAN": 197.0, "PBEsol": 173.0, "LDA": 176.0}, {"member": "2%", "r²SCAN+rVV10": 174.0, "r²SCAN": 177.0, "PBEsol": 153.0, "LDA": 157.0}, {"member": "3%", "r²SCAN+rVV10": 157.0, "r²SCAN": 159.0, "PBEsol": 135.0, "LDA": 140.0}], "agreement": {"margin": 1.5, "all methods": {"on_each_member's_sign": {"agree": 7, "disagree": 0}, "on_each_pair's_order": {"agree": 21, "disagree": 0}}, "r²SCAN against r²SCAN+rVV10": {"on_each_member's_sign": {"agree": 7, "disagree": 0}, "on_each_pair's_order": {"agree": 21, "disagree": 0}, "mean_difference": 2.57, "mean_absolute_difference_as_percent_of_the_mean_size": 1.2, "mean_absolute_difference_in_changes_between_members_as_percent_of_their_mean_size": 1.8}, "PBEsol against r²SCAN+rVV10": {"on_each_member's_sign": {"agree": 7, "disagree": 0}, "on_each_pair's_order": {"agree": 21, "disagree": 0}, "mean_difference": -20.1, "mean_absolute_difference_as_percent_of_the_mean_size": 9.1, "mean_absolute_difference_in_changes_between_members_as_percent_of_their_mean_size": 1.9}, "LDA against r²SCAN+rVV10": {"on_each_member's_sign": {"agree": 7, "disagree": 0}, "on_each_pair's_order": {"agree": 21, "disagree": 0}, "mean_difference": -15.3, "mean_absolute_difference_as_percent_of_the_mean_size": 6.9, "mean_absolute_difference_in_changes_between_members_as_percent_of_their_mean_size": 4.2}}}]}